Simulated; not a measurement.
{"formula": "Ca4PtAg2", "space_group": "R-3m", "property": "plasma frequency and Fermi velocity", "method": {"name": "r²SCAN", "program": "The DFT code and BoltzTraP2 26.3.1", "known_error": "In our tests on 28 metals, its plasma frequencies missed the measured ones by 13% in the median and were mostly too high, most of all in the magnets Fe and FeSn, at 1.7 and 2.6 times the measured."}, "notes": ["BoltzTraP2 interpolated the bands from 290 irreducible k-points. The sums over the Fermi surface are at 300 K, without spin–orbit coupling. The plasma frequency is Drude's, unscreened. All electrons are taken to have one mean free path λ, which isn't calculated. Correlations that make electrons heavier are left out."], "structure": {"cell": {"a": 5.083, "c": 25.226}, "sites": [["Ca", "6c", 0, 0, 0.1213], ["Ca", "6c", 0, 0, 0.3709], ["Pt", "3a", 0, 0, 0], ["Ag", "6c", 0, 0, 0.2493]], "relaxed_in": "r²SCAN", "starting_structure": "a calculated one from the Alexandria database"}, "values": {"plasma_frequency_eV": 3.5, "rms_fermi_velocity_1e5_m_per_s": 5.07, "resistivity_times_mean_free_path_1e-16_ohm_m2": 22.0, "lowest_plasma_frequency_eV": 3.29, "highest_plasma_frequency_eV": 3.6, "resistivity_times_mean_free_path_along_best_axis_1e-16_ohm_m2": 20.6, "resistivity_times_mean_free_path_along_worst_axis_1e-16_ohm_m2": 25.5}, "ground_state": {"method": "r²SCAN", "program": "dft", "energy_above_hull_meV_per_atom": 94, "magnetic_order": "none"}, "notes_on_the_results": {"notes": ["The plasma frequency is 3.60 eV in the ab plane and 3.29 along c, with a root mean square of 3.50. On their own k-mesh, these sums have 0.49 states per eV and atom at the Fermi level.", "The resistivity times λ is 20.6 × 10⁻¹⁶ Ω m² in the ab plane and 25.5 along c, with a harmonic mean of 22.0."]}, "run_times": {"this_property": ["r²SCAN single point with band energies, 2 runs (7 atoms, 256 k-points): 18 s (bands at 58 k-points) and 19 s (bands at 132 k-points) on 4 vCPUs (Intel Xeon).", "r²SCAN single point with band energies, 3 runs (7 atoms, 256 k-points): from 10 s (bands at 320 k-points) to 13 s (bands at 290 k-points) on 16 vCPUs (Intel Xeon), summing to 33 s.", "BoltzTraP2, band interpolation and Boltzmann transport, 3 runs (7 atoms, 4 bands): from 3 s (58 irreducible k-points) to 4 s (290 irreducible k-points) on 4 vCPUs (AMD EPYC), summing to 10 s.", "Together these used 12 vCPU-minutes."]}}